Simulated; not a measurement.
{"formula": "NiIr4Ga3", "space_group": "I4/mmm", "property": "a calculation that gave no result", "of": {"calculation": "the analysis of the shells"}, "method": {"name": "the analysis of the shells, for the crystal as relaxed in r²SCAN", "program": "dft"}, "notes": ["The remaining notes are on the crystal's structure and ground state.", "r²SCAN can give a metal moments that are too large, or that the real one lacks, and can choose the wrong order."], "caution": "The crystal's structure or ground state is in some doubt; see the notes after the results.", "structure": {"cell": {"a": 4.25, "c": 11.971}, "sites": [["Ni", "2a", 0, 0, 0], ["Ir", "8g", 0, 0.5, 0.1249], ["Ga", "2b", 0, 0, 0.5], ["Ga", "4e", 0, 0, 0.2464]], "relaxed_in": "r²SCAN", "starting_structure": "a calculated one from the Alexandria database"}, "ground_state": {"method": "r²SCAN", "program": "dft", "energy_above_hull_meV_per_atom": 4, "magnetic_order": "ferromagnetic", "kind_of_order_is_decided_in_this_method": false}, "notes_on_the_results": {"notes": ["The DFT code has no result, since this run didn't finish.", "The remaining notes are on the crystal's structure and ground state.", "The magnetic order is undecided, since an order that lay near or below parallel spins in rougher runs has no final run on this structure.", "A distortion to a lower symmetry shifts atoms by up to 0.02 Å, which is averaged out in the structure that is given."]}, "run_times": {"this_calculation": ["r²SCAN single point with density of states, with its SCF unconverged, 2 runs (32 atoms, 9×9×9 k-mesh, 16×16×16 k-mesh for the density of states, spin-polarised): 36 to 70 min each on 32 vCPUs (AMD EPYC).", "r²SCAN single point with density of states, out of memory (32 atoms, 9×9×9 k-mesh, 16×16×16 k-mesh for the density of states, spin-polarised): 4 s on 32 vCPUs (AMD EPYC).", "Together these used 56 vCPU-hours."]}}